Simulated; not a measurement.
{"formula": "TiNiSn", "space_group": "F-43m", "property": "relaxed structure and ground state", "method": {"name": "OFR2", "program": "VASP 6.6.1", "in_general": "The crystal is relaxed with density functional theory in VASP, a plane-wave PAW code, using OFR2, a meta-GGA functional that takes the density's Laplacian in place of the orbitals' kinetic energy, with spin. DFT starts from a learned potential's guess (PET-MAD or PET-OMat) where that lies near the starting structure, and from the starting structure too where the guess goes far. A few collinear magnetic orders are tried wherever a moment survives, and the relaxation keeps the starting symmetry unless such an order lowers it. All this is at 0 K, for perfectly ordered crystals, without zero-point energy, spin–orbit coupling, a Hubbard U or long-range dispersion forces. VASP gives the energies, forces and stresses, and our own optimiser moves the atoms and the cell, with the stress corrected for the finite cutoff. In our tests 14 of 17 magnets with up to four atoms gave a result, for 4 to 38 core-hours each, and most larger ones hadn't after three hours on 16 CPUs. Its stress missed its energy's slope by enough to move the volumes of elemental H, Mn and Fe by 4 to 5%, and its forces on Zr were noisy by up to 0.08 eV/Å. Two elements that it doesn't take here converged in it to energies that seem too low by over 0.1 eV per atom, and a compound could do the same.", "caveats": ["In our tests this functional took one or more elements, which it isn't run on, to energies that seem too low by over 0.1 eV per atom. A compound could do the same."]}, "values": {"volume_Å3_per_atom": 16.94, "density_g_per_cm3": 7.36, "formation_energy_eV_per_atom": -0.593, "band_gap_eV": 0.52, "least_direct_gap_eV": 1.34, "magnetic_order": "none"}, "structure": {"cell": {"a": 5.88}, "sites": [["Ti", "4a", 0, 0, 0], ["Ni", "4c", 0.25, 0.25, 0.25], ["Sn", "4b", 0.5, 0.5, 0.5]], "relaxed_in": "OFR2", "starting_structure": "a calculated one from the Materials Project", "before_relaxation": {"space_group": "F-43m", "cell": {"a": 5.907}, "sites": [["Ti", "4a", 0, 0, 0], ["Ni", "4c", 0.25, 0.25, 0.25], ["Sn", "4b", 0.5, 0.5, 0.5]]}}, "notes_on_the_results": {"notes": ["Relaxed TiNiSn: space group F-43m, 3 atoms in the primitive cell, 16.94 Å³ per atom, 7.36 g/cm³", "Neighbours: Ti has 4 Ni at 2.55 Å and 6 Sn at 2.94 Å. Ni has 4 Sn at 2.55 Å and 4 Ti at 2.55 Å. Sn has 4 Ni at 2.55 Å and 6 Ti at 2.94 Å.", "Formation energy: −0.593 eV per atom, from hcp Ti (space group P6_3/mmc), ferromagnetic fcc Ni (space group Fm-3m) and grey Sn (space group Fd-3m).", "Magnetism: no moments survive from a start with parallel spins.", "Band gap (OFR2): 0.52 eV, indirect, from Γ to X. The least direct gap is 1.34 eV, at a point near k = (0.26, 0.17, 0). Here k is in the reciprocal axes of the conventional cell."]}, "run_times": {"this_calculation": ["VASP, OFR2 single point, 3 runs (3 atoms): from 65 s (5×5×5 k-mesh, spin-polarised, light settings) to 80 s (8×8×8 k-mesh) on 4 vCPUs (AMD EPYC), summing to 3.7 min.", "The learned potential PET-OMat, finite-difference Hessian to precondition DFT's relaxation (3 atoms): 7 s on 4 vCPUs (Intel Xeon).", "VASP, OFR2 relaxation (3 atoms, 6×6×6 k-mesh, 3 steps): 3.0 min on 4 vCPUs (AMD EPYC).", "VASP, OFR2 single point with band energies (3 atoms, 7×7×7 k-mesh, bands at 146 k-points): 3.6 min on 4 vCPUs (AMD EPYC).", "Together these used 41 vCPU-minutes."]}}